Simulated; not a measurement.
{"formula": "BiSnSe", "space_group": "Cm", "property": "optical response and colour of a metal", "method": {"name": "r²SCAN+rVV10", "program": "dft", "known_error": "In our tests on 21 metals, its reflectance near 633 nm missed the measured one by 4 percentage points in the median, but by 19 to 28 in copper, TiN and AuAl₂, and in an earlier test by 38 in VN."}, "notes": ["The spectrum is that of independent particles, without local fields or spin–orbit coupling. The free electrons' damping isn't calculated, but taken as 0.1 eV. The transitions between bands are smeared by 0.1 eV, and their lifetimes, which would smooth peaks and dips, are left out.", "A reflectance is a flat surface's at normal incidence, and the colour is that of its mirror reflection in daylight. They and ε are means over polarisations. The film is free-standing and has that mean ε, and the sunlight is AM1.5G. The sphere is far smaller than the wavelength, and a value for a range is a mean over photon energy."], "caution": "Some of these results are doubtful; see the notes after them.", "values": {"unscreened_plasma_energy_of_free_electrons_eV": null, "polarisation_of_plasmon_and_onset": "none, as they are those of the mean ε", "lowest_plasmon_eV": null, "interband_onset_eV": null, "reflectance_percent": {"450 nm": 59, "550 nm": 56, "633 nm": 57, "650 nm": 57}, "permittivity_at_633_nm": {"ε1": 11, "ε2": 24}, "interband_ε2": {"0.5 eV": 58, "0.75 eV": 37, "1 eV": 31, "1.25 eV": 22, "1.5 eV": 20, "2 eV": 24, "3 eV": 20, "5 eV": 5.5}, "colour_CIELAB": {"L*": 80, "a*": 1, "b*": -2, "C*": 3}, "sunlight_absorbed_by_an_opaque_piece_percent": 42, "daylight_through_a_10_nm_film_percent": 16, "width_of_hyperbolic_range_eV": 0.0, "absorption_of_a_small_sphere_in_water_um2_per_um3": {"400 to 700 nm": 11, "700 to 1350 nm": 2.8}, "mean_interband_ε2_from_800_to_2500_nm": 32}, "structure": {"cell": {"a": 14.298, "b": 4.274, "c": 6.258, "beta": 108.29}, "sites": [["Bi", "2a", 0, 0, 0], ["Bi", "2a", 0.3447, 0, 0.8982], ["Sn", "2a", 0.0152, 0, 0.5127], ["Sn", "2a", 0.7004, 0, 0.2456], ["Se", "2a", 0.3313, 0, 0.3981], ["Se", "2a", 0.6487, 0, 0.626]], "relaxed_in": "r²SCAN+rVV10", "starting_structure": "a calculated one from the Alexandria database"}, "ground_state": {"method": "r²SCAN+rVV10", "program": "dft", "energy_above_hull_meV_per_atom": 66, "magnetic_order": "none"}, "notes_on_the_results": {"notes": ["In this method it is a semimetal, whose few free carriers depend on how the Fermi level is smeared. Their plasma energy comes out about 0.5 eV (0.8 along c, 0.2 along b and 0.1 perpendicular to the bc plane), which is too rough to count as a value, and the plasmon gets none either.", "Up to 8 eV, the mean ε₂ of the transitions between bands has a local peak of 28 at 2.4 eV. It is already over 1 at 0.3 eV, the lowest energy that is looked at, so no onset is given.", "At 633 nm, by axis, ε is −8.6 + 16i at 4° from c, 18 + 36i along b and 23 + 21i nearly perpendicular to the bc plane. Depending on the polarisation, the reflectance runs from 51 to 62%, a contrast of 12 points by the unrounded values.", "The absorption of a small sphere of it in water has no strong, clear peak between 0.5 and 5 eV, but rises to 97 μm² per μm³ by 5 eV. The sphere's plasmon needs ε₁ near −3.5 and a small ε₂.", "From 0.59 eV to 2.87 eV, ε₁ is negative for one polarisation and positive for another. But to count as hyperbolic it has to be larger in size than ε₂ in both, and no such range is 0.05 eV wide. Within that stretch it comes nearest at 1.36 eV, where ε is −24 + 25i at 4° from c and 35 + 18i along b.", "The remaining notes are on the crystal's structure and ground state.", "The ground state's bands, in r²SCAN+rVV10, touch or overlap only slightly, and that functional can close a real gap."]}, "run_times": {"this_property": ["r²SCAN+rVV10 single point with independent-particle optics (6 atoms, 200 k-points, 100-point k-mesh for the optics, 95 bands, k·p interpolation between the k-points): 62 s on 4 vCPUs (Intel Xeon)."]}}